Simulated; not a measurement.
{"formula": "Ba2InO3F", "space_group": "P4/nmm", "property": "point defect", "of": {"defect": "K on Ba's site", "site": ["Ba", "2c", 0.25, 0.25, 0.3801]}, "method": {"name": "HSE06 supercell at one k-point, with the atoms held where r²SCAN left them after a search in PBEsol, and corrected for its size", "program": "VASP 6.6.1, with our DFT code for the band gap and the permittivities, and pydefect 0.10.1 for the correction", "known_error": "Only two deep acceptors' levels were checked, which were 0.06 and 0.13 eV deeper than measured; it binds localised holes less deeply than our study in r²SCAN, by up to 2 eV in the widest gaps."}, "notes": ["Charges from +1 to −1 were calculated, in a supercell of 112 atoms whose images lie 11.8 Å apart. There, at one mean-value k-point, away from Γ, VASP relaxed nine defect structures with PBEsol, and then, with r²SCAN, the best at each charge that the defect held. A relaxation stops, often at its first step in the second functional, once it is predicted to gain under 4 meV more in the first or 8 meV in the second, and that gain is counted. One that runs out of steps may have up to 50 meV left. The size correction (after Kumagai and Oba) uses a static permittivity of 15 to 23 by axis. Of two sites it is on the one that is lowest at a charge of −1, by 0.04 eV in PBEsol. Its other charges were started only there, and on another site its levels may differ.", "Only the nearest neighbours are listed, so longer bonds may be left out.", "The remaining notes are on the crystal's structure and ground state.", "The gap in r²SCAN is typically 20 to 30% too narrow, by our tests."], "caution": "Some of these results are doubtful; see the notes after them.", "structure": {"origin_choice": 2, "cell": {"a": 4.178, "c": 13.923}, "sites": [["Ba", "2c", 0.25, 0.25, 0.1021], ["Ba", "2c", 0.25, 0.25, 0.3801], ["In", "2c", 0.25, 0.25, 0.7663], ["O", "2c", 0.25, 0.25, 0.9179], ["O", "4f", 0.75, 0.25, 0.2591], ["F", "2c", 0.25, 0.25, 0.5743]], "relaxed_in": "r²SCAN", "starting_structure": "a calculated one from the Materials Project"}, "values": {"host_band_gap_eV": 3.62, "stable_charges": [0, -1], "further_charges_may_be_stable": true, "transition_levels": [{"charges": "0/-1", "above_valence_band_eV": null, "below_conduction_band_eV": null}]}, "ground_state": {"method": "r²SCAN", "program": "our DFT code", "energy_above_hull_meV_per_atom": 0, "magnetic_order": "none"}, "notes_on_the_results": {"notes": ["VASP then ran HSE06 on three of the defect's structures and on the perfect cell, with the atoms held. Those are the states that were stable in r²SCAN or might become so, and the hybrid hasn't tested any other charge. The valence-band top is the perfect cell's highest level, moved by r²SCAN's step from its k-point to the true top, and the gap of 3.6 eV is HSE06's by our DFT code.", "As the Fermi level rises through the gap, the defect's charge goes from 0 to −1. (0/−1) isn't settled: at a charge of 0, the study in r²SCAN, with self-interaction taken out, traps its hole, and the hybrid binds it less than that study does, and by under 0.6 eV if at all, on a structure from that study. It isn't known whether the defect can turn positive.", "Counting from the valence-band top, the study from r²SCAN's energies, in the same gap, has (0/−1) at 0.44 eV. That study's energy at a charge of 0 isn't plain r²SCAN's, whose self-interaction tends to spread a carrier. The trapped hole's energy is taken from its orbital, as calculated in the same structure without that carrier.", "At a charge of −1, it has 5 F at 2.74 to 3.17 Å and 4 O at 2.80 Å, where Ba had 4 O at 2.68 Å and 5 F at 2.70 to 3.02 Å.", "With self-interaction taken out, the study in r²SCAN traps a hole 0.44 eV from the valence-band top, at a charge of 0. Methods can differ by half an eV or more on such a carrier, even on one structure.", "These further numbers aren't settled. A state at a charge of 0 isn't counted, since a carrier is bound less than in r²SCAN with its self-interaction taken out. If it is counted, then by HSE06's own states, at 0 and −1, (0/−1) lies 0.09 eV above the valence-band top. The energy of so spread a hole depends on the cell. At its one k-point, the perfect crystal's highest filled level lies 0.17 eV below the valence-band top, and the hole gains up to 0.07 eV by exchange with itself.", "No starting structure put a second hole into the first one's distortion, so a state with two may lie lower than any here, which would deepen its level or add one.", "HSE06 often makes so wide a gap too narrow, by a few tenths of an eV or, in the widest, by over 2 eV, so levels may lie further from one edge or both than is given, and one just inside the true gap may be missed."]}, "run_times": {"this_property": ["Our DFT code, r²SCAN single point (14 atoms, 36 k-points): 6 s on 4 vCPUs (AMD EPYC).", "Our DFT code, HSE06 single point with band energies (14 atoms, 36 k-points, bands at 1 k-point): 43 s on 16 vCPUs (AMD EPYC).", "Our DFT code, r²SCAN single point with band energies (14 atoms, 147 k-points, bands at 4 k-points): 11 s on 4 vCPUs (AMD EPYC).", "Our DFT code, r²SCAN DFPT Γ-point phonons, permittivity and Born charges with their ground state (14 atoms, 36 k-points, further k-points of its own for the field's response): 23 s on 16 vCPUs (AMD EPYC).", "pydefect, finite-size charge corrections, 17 runs: 2 to 6 s each on 4 vCPUs, summing to 52 s.", "Its runs, timed or not, include those on the perfect crystal, and the semilocal search for the defect's structures."]}}